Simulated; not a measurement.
{"formula": "TaOI2Br", "space_group": "C2/m", "property": "Bader charges", "method": {"name": "r²SCAN+rVV10, with Bader's analysis of the density", "program": "our DFT code", "known_error": "In our tests on over 100 crystals, our DFT code's and VASP's mean charges of an element differed by 0.01 e in the median, and by about 0.3 e at most, in perchlorates, where our DFT code's match a calculation with all the electrons."}, "notes": ["Sites are numbered by element in the order of the structure's list, and are given only where an element's atoms differ by 0.05 e or more.", "A Bader charge is not an oxidation state: in a salt it's usually smaller, and in an alloy it also counts how the atoms share the space.", "Our own script averages the atoms' charges, and gives any maximum of the density on a bond between two like atoms of a non-metal or metalloid to those atoms.", "The values leave out spin–orbit coupling.", "The remaining notes are on the crystal's structure and ground state.", "The gap of a halide in r²SCAN+rVV10 is typically 25 to 35% too narrow, by our tests."], "values": {"mean_charges_e": {"Ta": 2.42, "O": -1.19, "I": -0.39, "Br": -0.46}, "charges_of_unlike_sites_e": {"I1": -0.44, "I2": -0.34}, "mean_basin_volumes_Å3": {"Ta": 12.1, "O": 14.6, "I": 42.1, "Br": 35.2}}, "structure": {"cell": {"a": 14.419, "b": 3.845, "c": 12.518, "beta": 122.71}, "sites": [["Ta", "4i", 0.1333, 0, 0.2034], ["O", "4i", 0.3745, 0, 0.8111], ["I", "4i", 0.1065, 0, 0.9557], ["I", "4i", 0.3506, 0, 0.313], ["Br", "4i", 0.118, 0, 0.3879]], "relaxed_in": "r²SCAN+rVV10", "starting_structure": "a calculated one, made by putting other elements into a structure from the Materials Project or the Crystallography Open Database and relaxing it with the learned potential PET-OMat"}, "ground_state": {"method": "r²SCAN+rVV10", "program": "our DFT code", "energy_above_hull_meV_per_atom": 7, "magnetic_order": "none"}, "run_times": {"this_property": ["Our DFT code, r²SCAN+rVV10 single point with Bader charges (10 atoms, 135 k-points): 13 s on 16 vCPUs (Intel Xeon)."]}}